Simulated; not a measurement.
{"formula": "CaCoRu2B2", "space_group": "Cmmm", "property": "Bader charges", "method": {"name": "r²SCAN, with Bader's analysis of the density", "program": "our DFT code", "known_error": "In our tests on over 100 crystals, our DFT code's and VASP's mean charges of an element differed by 0.01 e in the median, and by about 0.3 e at most, in perchlorates, where our DFT code's match a calculation with all the electrons."}, "notes": ["A Bader charge is not an oxidation state: in a salt it's usually smaller, and in an alloy it also counts how the atoms share the space.", "Our own script averages the atoms' charges, and gives any maximum of the density on a bond between two like atoms of a non-metal or metalloid to those atoms.", "Electrons between the atoms, as in an electride, count as an atom's unless the density has a maximum there.", "The remaining notes are on the crystal's structure and ground state.", "r²SCAN puts the magnetic metals Cr, Fe and Co too low in energy beside many of their compounds, so one that has been made can seem unstable, most of all where that element is among its competing phases.", "r²SCAN can give a metal moments that are too large, or that the real one lacks, and can choose the wrong order."], "structure": {"cell": {"a": 5.712, "b": 8.91, "c": 2.968}, "sites": [["Ca", "2a", 0, 0, 0], ["Co", "2c", 0.5, 0, 0.5], ["Ru", "4f", 0.25, 0.25, 0.5], ["B", "4i", 0, 0.3235, 0]], "relaxed_in": "r²SCAN", "starting_structure": "a calculated one, made by putting other elements into a structure from the Materials Project or the Crystallography Open Database and relaxing it with the learned potential PET-OMat"}, "values": {"mean_charges_e": {"Ca": 1.32, "Co": 0.18, "Ru": -0.36, "B": -0.39}, "mean_basin_volumes_Å3": {"Ca": 12.0, "Co": 12.3, "Ru": 16.8, "B": 8.8}}, "ground_state": {"method": "r²SCAN", "program": "our DFT code", "energy_above_hull_meV_per_atom": 60, "magnetic_order": "antiferromagnetic"}, "notes_on_the_results": {"notes": ["The remaining notes are on the crystal's structure and ground state.", "Against the structure on which the magnetic orders were first compared, the lowest one's relaxation shifts atoms by up to 0.05 Å."]}, "run_times": {"this_property": ["Our DFT code, r²SCAN single point with Bader charges (12 atoms, 576 k-points, spin-polarised): 25 s on 16 vCPUs (Intel Xeon)."]}}